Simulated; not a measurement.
{"formula": "AgCuSbS4", "space_group": "Imma", "property": "Bader charges", "method": {"name": "r²SCAN, with Bader's analysis of the density", "program": "our DFT code", "known_error": "In our tests on over 100 crystals, our DFT code's and VASP's mean charges of an element differed by 0.01 e in the median, and by about 0.3 e at most, in perchlorates, where our DFT code's match a calculation with all the electrons."}, "notes": ["Sites are numbered by element in the order of the structure's list, and are given only where an element's atoms differ by 0.05 e or more.", "A Bader charge is not an oxidation state: in a salt it's usually smaller, and in an alloy it also counts how the atoms share the space.", "Our own script averages the atoms' charges, and gives any maximum of the density on a bond between two like atoms of a non-metal or metalloid to those atoms.", "Electrons between the atoms, as in an electride, count as an atom's unless the density has a maximum there.", "The values leave out spin–orbit coupling.", "The remaining notes are on the crystal's structure and ground state.", "r²SCAN can give a metal moments that are too large, or that the real one lacks, and can choose the wrong order."], "structure": {"cell": {"a": 6.977, "b": 7.296, "c": 11.399}, "sites": [["Ag", "4e", 0, 0.25, 0.6699], ["Cu", "4c", 0.25, 0.25, 0.25], ["Sb", "4a", 0, 0, 0], ["S", "8h", 0, 0.0406, 0.2249], ["S", "8i", 0.2454, 0.25, 0.5051]], "relaxed_in": "r²SCAN", "starting_structure": "a calculated one from the Alexandria database"}, "values": {"mean_charges_e": {"Ag": 0.47, "Cu": 0.75, "Sb": 1.65, "S": -0.72}, "charges_of_unlike_sites_e": {"S1": -0.67, "S2": -0.76}, "mean_basin_volumes_Å3": {"Ag": 21.0, "Cu": 11.8, "Sb": 15.8, "S": 24.1}}, "ground_state": {"method": "r²SCAN", "program": "our DFT code", "energy_above_hull_meV_per_atom": 78, "magnetic_order": "antiferromagnetic"}, "run_times": {"this_property": ["Our DFT code, r²SCAN single point with Bader charges (28 atoms, 192 k-points, spin-polarised): 95 s on 16 vCPUs (AMD EPYC)."]}}